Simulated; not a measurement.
{"series": "A radical breaks one of a surface atom's bonds (the etchant: X; the surface: Si₀.₅Ge₀.₅(100)-(2×1), with one X on each dimer atom; the site: atom 55, (*Si)SiX₃; the bond: to *Si (a back bond); the atom's end groups: X₃; the atom's bonds to the solid: 1; the atom that the radical attacks: the reacting one; the earlier steps: 2 × X₂)", "what_changes": "the halogen X", "about": "These values are gathered from the members' own records, and the series may have further members that aren't given here. A pair of members is compared in the methods that have both. The methods disagree on it if two put it in opposite orders, each by more than any stated margin, and it's otherwise too close to tell if one is within that margin. Signs are counted likewise. A percentage is null where the mean size is within the margin. Agreement between methods doesn't show that they're right.", "quantities": [{"quantity": "the largest rise on the whole way from the reactants to the products, any desorption included, in eV", "methods_and_checks": ["Plane-wave PAW DFT on slabs in the DFT code, with no zero-point terms. A learned potential proposed the structures, r²SCAN+rVV10 converged them, and any other method is a single point on those. For five abstractions of H from silanes and germane by H or Br atoms in the gas, whose measured activation energies are 0.03 to 0.22 eV, r²SCAN+rVV10 and HSE06-D3(BJ) gave no barrier, and CCSD(T) on r²SCAN+rVV10's paths was 67% too low, so all missed our mark. The highest step of one atom's removal didn't predict the measured activation energies of eight whole etches of Si and SiO₂, and missed our mark. Three of those, all by halogens or their atoms, had a stage for which no path to a stable product was found, and the other five were off by 0.8 eV on average (about 80%). RPBE has no dispersion term, so can put a state that dispersion binds, as it does a large adsorbed molecule, far too high. The methods' agreement is therefore also counted without it. A value “on a cluster” is a hybrid's on the slab, corrected to the named method on a cluster that is cut from it, and so isn't independent of that hybrid's."], "members": [{"member": "F", "note": "No saddle was found. Its own record lists a doubt. Earlier steps left its group in a pit, and the value includes the relief of any strain there.", "r²SCAN+rVV10": 0.55, "HSE06-D3(BJ)": 0.46, "rev-vdW-DF2": 0.38, "RPBE": 0.0}, {"member": "Cl", "note": "Its own record lists a doubt. Earlier steps left its group in a pit, and the value includes the relief of any strain there. Its layer is crowded, and the value includes that strain or its relief.", "r²SCAN+rVV10": 0.4, "CCSD(T) on a cluster": 0.72, "HSE06-D3(BJ)": 0.55, "rev-vdW-DF2": 0.3, "RPBE": 0.47, "ωB97M-V on a cluster": 0.66}], "agreement": {"margin": 0.03, "all methods but RPBE and CCSD(T) on a cluster and ωB97M-V on a cluster": {"on_each_member's_sign": {"agree": 2, "disagree": 0}, "on_each_pair's_order": {"agree": 0, "disagree": 1}}, "all methods": {"on_each_member's_sign": {"agree": 1, "disagree": 0, "too_close_to_tell": 1}, "on_each_pair's_order": {"agree": 0, "disagree": 1}}, "HSE06-D3(BJ) against r²SCAN+rVV10": {"on_each_member's_sign": {"agree": 2, "disagree": 0}, "on_each_pair's_order": {"agree": 0, "disagree": 1}, "mean_difference": 0.03, "mean_absolute_difference_as_percent_of_the_mean_size": 25.3, "mean_absolute_difference_in_changes_between_members_as_percent_of_their_mean_size": 160.0}, "rev-vdW-DF2 against r²SCAN+rVV10": {"on_each_member's_sign": {"agree": 2, "disagree": 0}, "on_each_pair's_order": {"agree": 1, "disagree": 0}, "mean_difference": -0.135, "mean_absolute_difference_as_percent_of_the_mean_size": 28.4, "mean_absolute_difference_in_changes_between_members_as_percent_of_their_mean_size": 46.7}, "RPBE against r²SCAN+rVV10": {"on_each_member's_sign": {"agree": 1, "disagree": 0, "too_close_to_tell": 1}, "on_each_pair's_order": {"agree": 0, "disagree": 1}, "mean_difference": -0.24, "mean_absolute_difference_as_percent_of_the_mean_size": 65.3, "mean_absolute_difference_in_changes_between_members_as_percent_of_their_mean_size": 413.3}}}, {"quantity": "the reaction energy, in eV", "methods_and_checks": ["Plane-wave PAW DFT on slabs in the DFT code, with no zero-point terms. A learned potential proposed the structures, r²SCAN+rVV10 converged them, and any other method is a single point on those. For five abstractions of H from silanes and germane by H or Br atoms in the gas, whose measured activation energies are 0.03 to 0.22 eV, r²SCAN+rVV10 and HSE06-D3(BJ) gave no barrier, and CCSD(T) on r²SCAN+rVV10's paths was 67% too low, so all missed our mark. The highest step of one atom's removal didn't predict the measured activation energies of eight whole etches of Si and SiO₂, and missed our mark. Three of those, all by halogens or their atoms, had a stage for which no path to a stable product was found, and the other five were off by 0.8 eV on average (about 80%). RPBE has no dispersion term, so can put a state that dispersion binds, as it does a large adsorbed molecule, far too high. The methods' agreement is therefore also counted without it. A value “on a cluster” is a hybrid's on the slab, corrected to the named method on a cluster that is cut from it, and so isn't independent of that hybrid's."], "members": [{"member": "F", "note": "Its own record lists a doubt. Earlier steps left its group in a pit, and the value includes the relief of any strain there.", "r²SCAN+rVV10": -4.2, "HSE06-D3(BJ)": -4.12, "rev-vdW-DF2": -4.45, "RPBE": -4.94}, {"member": "Cl", "note": "Its own record lists a doubt. Earlier steps left its group in a pit, and the value includes the relief of any strain there. Its layer is crowded, and the value includes that strain or its relief.", "r²SCAN+rVV10": -3.96, "HSE06-D3(BJ)": -3.71, "rev-vdW-DF2": -3.8, "RPBE": -5.41}], "agreement": {"margin": 0.03, "all methods but RPBE": {"on_each_member's_sign": {"agree": 2, "disagree": 0}, "on_each_pair's_order": {"agree": 1, "disagree": 0}}, "all methods": {"on_each_member's_sign": {"agree": 2, "disagree": 0}, "on_each_pair's_order": {"agree": 0, "disagree": 1}}, "HSE06-D3(BJ) against r²SCAN+rVV10": {"on_each_member's_sign": {"agree": 2, "disagree": 0}, "on_each_pair's_order": {"agree": 1, "disagree": 0}, "mean_difference": 0.165, "mean_absolute_difference_as_percent_of_the_mean_size": 4.0, "mean_absolute_difference_in_changes_between_members_as_percent_of_their_mean_size": 70.8}, "rev-vdW-DF2 against r²SCAN+rVV10": {"on_each_member's_sign": {"agree": 2, "disagree": 0}, "on_each_pair's_order": {"agree": 1, "disagree": 0}, "mean_difference": -0.045, "mean_absolute_difference_as_percent_of_the_mean_size": 5.0, "mean_absolute_difference_in_changes_between_members_as_percent_of_their_mean_size": 170.8}, "RPBE against r²SCAN+rVV10": {"on_each_member's_sign": {"agree": 2, "disagree": 0}, "on_each_pair's_order": {"agree": 0, "disagree": 1}, "mean_difference": -1.1, "mean_absolute_difference_as_percent_of_the_mean_size": 26.8, "mean_absolute_difference_in_changes_between_members_as_percent_of_their_mean_size": 295.8}}}]}